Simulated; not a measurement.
{"formula": "Ag2SO4", "space_group": "Fddd", "property": "dielectric response", "method": {"name": "r²SCAN perturbation theory, at 0 K", "program": "dft", "known_error": "In our tests against measurements, in r²SCAN, electronic permittivities under 5, in transition metals' compounds, were typically 10% off (4 crystals), and static ones under 20 were 4% off (85, mostly measured at room temperature)."}, "notes": ["The indices and the reflectance, at normal incidence, hold well below the gap and above the vibrations, and the polarisability is by Clausius and Mossotti's relation. A single permittivity is a mean over directions, and the single index and the reflectance follow from the mean electronic permittivity. The principal indices are listed lowest first, and the birefringence is their spread.", "Tensors have x along a and y in the plane of a and b, and a Born tensor is that of the atom at its site's listed position, with a row for each direction of the field.", "The listed frequencies are harmonic, at Γ and transverse, with each degenerate set given once. Stability away from Γ wasn't calculated.", "The remaining notes are on the crystal's structure and ground state.", "r²SCAN puts Cu's and Ag's filled d levels too high, so such a compound's gap is typically 0.8 to 1.5 eV too narrow, and can close."], "caution": "The crystal's structure or ground state is in some doubt; see the notes after the results.", "structure": {"origin_choice": 2, "cell": {"a": 5.573, "b": 10.963, "c": 12.541}, "sites": [["Ag", "16f", 0.125, 0.4263, 0.125], ["S", "8a", 0.125, 0.125, 0.125], ["O", "32h", 0.0267, 0.2955, 0.4436]], "relaxed_in": "r²SCAN", "starting_structure": "a measured one from the Crystallography Open Database"}, "values": {"static_permittivity": 10.8, "electronic_permittivity": 3.35, "ionic_permittivity": 7.44, "refractive_index": 1.83, "principal_refractive_indices": [1.817, 1.82, 1.851], "birefringence": 0.034, "reflectance_below_the_gap": 0.086, "electronic_polarisability_Å3_per_formula_unit": 10.0, "static_permittivity_tensor": [[15.6, 0, 0], [0, 10.7, 0], [0, 0, 6.09]], "electronic_permittivity_tensor": [[3.43, 0, 0], [0, 3.31, 0], [0, 0, 3.3]], "born_charges_e": [{"site": "Ag", "mean": 1.4, "tensor": [[1.28, 0, -0.02], [0, 1.37, 0], [-0.07, 0, 1.55]]}, {"site": "S", "mean": 3.72, "tensor": [[3.57, 0, 0], [0, 4.06, 0], [0, 0, 3.54]]}, {"site": "O", "mean": -1.63, "tensor": [[-1.53, 0.57, -0.46], [0.63, -1.7, 0.33], [-0.54, 0.4, -1.66]]}], "infrared_active_frequencies_cm-1": [29, 83, 92, 94, 110, 198, 201, 203, 571, 593, 595, 1039, 1045, 1046], "permittivity_that_each_adds": [2.37, 0.14, 2.0, 0.0, 1.48, 0.02, 0.58, 0.22, 0.03, 0.07, 0.05, 0.18, 0.16, 0.15], "other_optical_frequencies_cm-1": [33, 40, 49, 54, 66, 67, 70, 103, 107, 156, 167, 221, 222, 405, 410, 456, 497, 572, 604, 606, 952, 962, 1033, 1074, 1082], "highest_polar_longitudinal_frequency_cm-1": 1122}, "measured": ["Measured: refractive index 1.758."], "ground_state": {"method": "r²SCAN", "program": "dft", "energy_above_hull_meV_per_atom": 0, "magnetic_order": "none"}, "notes_on_the_results": {"notes": ["Of the 7.44 that the ions add to the mean permittivity, 2.37 comes from the vibration at 29 cm⁻¹ (kinetic energy 66% Ag and 29% O), 2.00 from that at 92 cm⁻¹ (58% O, 26% Ag and 16% S) and 1.48 from that at 110 cm⁻¹ (44% Ag, 41% O and 15% S). The polar vibrations' mean frequency, weighted by what each adds and taken over inverse squares, is 49 cm⁻¹.", "The lowest optical vibration's kinetic energy is 66% Ag and 29% O, and the highest one's 55% O and 45% S.", "The structure's symmetry forbids piezoelectricity.", "The remaining notes are on the crystal's structure and ground state.", "Its cell's b ends 7% longer than in the measured structure from which it began, which is beyond the usual error."]}, "run_times": {"this_property": ["r²SCAN DFPT Γ-point phonons, permittivity and Born charges with their ground state (14 atoms, 96 k-points, further k-points of its own for the field's response): 38 s on 16 vCPUs (AMD EPYC)."]}}